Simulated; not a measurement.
{"formula": "ScMoN2", "space_group": "R-3m", "property": "band gap", "method": {"name": "HSE06, without phonons or spin–orbit coupling", "program": "dft", "known_error": "In our tests HSE06 left no gap in two magnets that are measured to have one of about 1 eV or more."}, "notes": ["The calculation keeps the crystal's symmetry, so it could miss a gap that needs orbitals or charges to order, or atoms to pair.", "Spin–orbit coupling, which is left out, can open a gap in a partly filled 4d or 5d shell.", "An atomic sphere holds only a third to three quarters of a 4d or 5d ion's spin."], "caution": "The crystal's structure or ground state is in some doubt; see the notes after the results.", "values": {"band_gap_eV": 0.0, "sizes_of_the_largest_moments_within_atomic_spheres_μB": {"Mo": 0.88}}, "structure": {"cell": {"a": 3.079, "c": 15.408}, "sites": [["Sc", "3a", 0, 0, 0], ["Mo", "3b", 0, 0, 0.5], ["N", "6c", 0, 0, 0.2502]], "relaxed_in": "r²SCAN", "starting_structure": "a calculated one from the Alexandria database"}, "ground_state": {"method": "r²SCAN", "program": "dft", "energy_above_hull_meV_per_atom": 64, "band_gap_eV": 0.0, "magnetic_order": "antiferromagnetic"}, "notes_on_the_results": {"notes": ["The remaining notes are on the crystal's structure and ground state.", "Only some starts reach its moments, and DFT often gives such a metal moments that the real one lacks, so this one's may not be real."]}, "run_times": {"this_property": ["HSE06 single point with band energies (8 atoms, 225 k-points, bands at 9 k-points, spin-polarised): 6.8 min on 16 vCPUs (AMD EPYC).", "PBEsol+U single point, 6 runs (8 atoms, 36 k-points, spin-polarised): 3 to 6 s each on 4 vCPUs, summing to 29 s.", "PBEsol+U search for the lowest filling of the orbitals (8 atoms, 36 k-points, spin-polarised, light settings): 7 s on 4 vCPUs (Intel Xeon 6975P-C).", "HSE06 single point, with its SCF unconverged, 2 runs (8 atoms, 225 k-points, spin-polarised): 32 to 80 s each on 16 vCPUs (AMD EPYC).", "Together these used 2.4 vCPU-hours."]}}